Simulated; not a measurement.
{"formula": "CsAmI6", "space_group": "R-3m", "property": "band gap", "method": {"name": "HSE06, without phonons or spin–orbit coupling", "program": "dft", "known_error": "In our tests HSE06 left no gap in two magnets that are measured to have one of about 1 eV or more."}, "notes": ["The calculation keeps the crystal's symmetry, so it could miss a gap that needs orbitals or charges to order, or atoms to pair.", "The remaining notes are on the crystal's structure and ground state.", "Nearly all the compounds of Am from which the hull is built are copies of like elements' compounds, so a missing competing phase is likelier than usual.", "A partly filled 5f shell has several states in r²SCAN, and a calculation can end in one that is up to 0.1 eV per atom above the lowest, with another gap and another ranking of the magnetic orders. In our tests against measurement, r²SCAN bound trivalent americium too weakly, by about 0.8 eV for each Am atom, and tetravalent by 0.4. So it can make americium divalent where it really isn't.", "r²SCAN+rVV10 can give a metal moments that are too large, or that the real one lacks, and can choose the wrong order."], "caution": "The crystal's structure or ground state is in some doubt; see the notes after the results.", "structure": {"cell": {"a": 11.099, "c": 10.223}, "sites": [["Cs", "3a", 0, 0, 0], ["Am", "3b", 0, 0, 0.5], ["I", "18h", 0.1286, 0.8714, 0.6637]], "relaxed_in": "r²SCAN+rVV10", "starting_structure": "a guess, made by putting other elements into a known structure and scaling its cell"}, "values": {"band_gap_eV": 0.0}, "ground_state": {"method": "r²SCAN+rVV10", "program": "dft", "energy_above_hull_meV_per_atom": 160, "band_gap_eV": 0.0, "band_gap_with_spin_orbit_eV": 0.0, "magnetic_order": "antiferromagnetic"}, "notes_on_the_results": {"notes": ["The remaining notes are on the crystal's structure and ground state.", "The ground state's moments on americium are the spins alone, without the orbital moments that spin–orbit coupling brings. The real moments on americium, and their order, may be quite different, or they may vanish.", "In its magnetic order, a distortion strains the crystal by up to 0.5% and shifts atoms by up to 0.10 Å, which is averaged out in the structure that is given.", "r²SCAN puts the filled 5f levels of americium too high and the empty ones too low, which can close a gap. Such salts are usually insulators, so the real crystal may well have a gap."]}, "run_times": {"this_property": ["HSE06 single point with band energies, 4 runs (16 atoms, 18 k-points, bands at 10 k-points, spin-polarised): 23 to 45 min each on 32 vCPUs (Intel Xeon), summing to 2.2 h.", "PBEsol+U single point, 3 runs (16 atoms, 4 k-points, spin-polarised): 38 to 79 s each on 4 vCPUs (Intel Xeon), summing to 2.7 min.", "PBEsol+U search for the lowest filling of the orbitals (16 atoms, 4 k-points, spin-polarised, light settings): 4.1 min on 4 vCPUs (Intel Xeon).", "Together these used 70 vCPU-hours."]}}